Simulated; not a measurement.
{"formula": "LaYAg2Sn2", "space_group": "P3m1", "property": "surface energy and work function", "of": {"face": "(1 0 -1 0)", "terminations": ["Y (out of LaY), with AgSn at 1.37 Å beneath it as cut", "La (out of LaY), with AgSn at 1.37 Å beneath it as cut"]}, "method": {"name": "r²SCAN on a slab", "program": "dft", "known_error": "In our r²SCAN tests, work functions were 0.2 eV too low on average and up to 0.7 (37 faces of 16 crystals), and five elements' mean surface energies within 21% of measurement; compounds' are untested."}, "notes": ["The surface stress is rough: in our test on one face of a metal, it went from 0.8 to 1.9 N/m with the mesh and the thickness.", "The cut shares one plane's atoms unevenly between the two sides, and a face that ends in a whole plane can have very different values.", "The slab's two sides differ, so its energy and stress are their means, and any pair of numbers is in the order of the terminations.", "The slab is bare and stoichiometric. A learned potential (PET-OMat) chose its cut and starting positions, from which r²SCAN relaxed it, with its middle held. A reconstruction may have been missed, and no other thickness was tried.", "The values leave out spin–orbit coupling."], "values": {"mean_surface_energy_J_per_m2": 1.32, "work_function_eV": [2.67, 2.03], "mean_tensile_surface_stress_averaged_over_directions_N_per_m": -0.6, "outer_atoms_move_out_from_slab_middle_A": [{"Y": -0.58}, {"La": -0.29}]}, "structure": {"cell": {"a": 4.753, "c": 7.761}, "sites": [["La", "1a", 0, 0, 0], ["Y", "1a", 0, 0, 0.4971], ["Ag", "1b", "1/3", "2/3", 0.3199], ["Ag", "1c", "2/3", "1/3", 0.7715], ["Sn", "1b", "1/3", "2/3", 0.7092], ["Sn", "1c", "2/3", "1/3", 0.229]], "relaxed_in": "r²SCAN", "starting_structure": "a calculated one from the Open Quantum Materials Database", "slab": {"atoms": 24, "thickness_A": 16.5, "surface_cell": {"a": 4.75, "b": 7.76, "gamma": 90.0}}}, "ground_state": {"method": "r²SCAN", "program": "dft", "energy_above_hull_meV_per_atom": 1, "magnetic_order": "none"}, "notes_on_the_results": {"notes": ["The cut breaks 8.1 La–Ag (3.27 to 3.70 Å), 8.1 La–Sn (3.27 to 3.55 Å), 8.1 Y–Ag (3.07 to 3.47 Å), 8.1 Y–Sn (3.20 to 3.44 Å), 5.4 Ag–Sn (2.79 to 2.83 Å) and 5.4 La–Y (3.86 to 3.90 Å) bonds per nm², for the two new faces together.", "Another cut of this face gives 1.29 J/m², as the mean of its two sides.", "Another cut of this face gives 1.27 J/m², as the mean of its two sides."]}, "run_times": {"this_property": ["The learned potential PET-OMat, first guess at the structure, which DFT may not use (6 atoms): 13 s on 4 vCPUs (AMD EPYC).", "The learned potential PET-OMat, screening and relaxations of candidate slabs, 3 runs (at most 112 atoms): from 28 s (1 face) to 2.9 min (12 faces) on 16 vCPUs, summing to 4.2 min.", "r²SCAN relaxation in a fixed cell, 7 runs (cell with vacuum): from 21 s (12 atoms, 64 k-points, 5 steps) to 3.5 min (30 atoms, 32 k-points, 5 steps) on 16 vCPUs, summing to 12 min.", "r²SCAN single point, 8 runs: from 40 s (12 atoms, 756 k-points) to 2.6 min (60 atoms, 30 k-points, cell with vacuum) on 16 vCPUs, summing to 12 min.", "r²SCAN single point, 4 runs: from 19 s (6 atoms, 1,296 k-points) to 90 s (6 atoms, 1,380 k-points) on 4 vCPUs (AMD EPYC), summing to 3.7 min.", "Together these used 7.8 vCPU-hours.", "These runs were for 7 cuts of its faces together."]}}